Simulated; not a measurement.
{"molecule": "CuF(vtms)", "what": "How fluoro(vinyltrimethylsilane)copper ionises, takes up an electron and breaks into ions, in the gas", "formula": "C5H12CuFSi", "ligands": {"vtms": "vinyltrimethylsilane"}, "about": "Each species is calculated as one molecule in vacuum, in its lowest form found. Molecules are chosen to fill series, and some have never been made.", "series": ["The ions of Cu(vtms)X, in the gas", "Ions by the loss of X from Cu(vtms)X, in the gas", "Ions by the loss of vtms from Cu(vtms)X, in the gas"], "method": {"program": "PySCF 2.15.1, with density fitting. Our own code converges most of its orbitals, by direct minimisation, moves the atoms, and does some of its sums in a faster order.", "structures": "Relaxed in ωB97X-D3(BJ) and def2-TZVP (def2-SVP on C and H past 12 atoms), with core potentials beyond Kr, and with diffuse s and p functions for an anion. Differences of its forces gave the harmonic vibrations. Hirshfeld's charges and spins rest on spherical, spin-restricted Hartree–Fock atoms in their ground configurations, with fractional fillings.", "search": "A neutral's shapes, conformers and spins were searched with the learned potential OrbMol-v2, and then with DFT. Each ion was relaxed in its likely spins, first in def2-SVP, from the neutral's structure, from forms that the potential proposed and, with up to 8 atoms, from stretched and bent ones. It's the lowest form that any start reached, even if its bonds changed. Other isomers weren't searched for, and may lie lower.", "energies": "Differences of single points on those structures, with all electrons and scalar relativity (X2C), in x2c-TZVPPall with diffuse s, p and d functions (on H, x2c-TZVPall with a diffuse s). Each electronic state is the lowest found in ωB97X-D3(BJ), and the other methods start from it. Open shells are unrestricted, and so is a singlet where that was found to lower it. The main method is ωB97M-V, whose VV10 term is added after convergence, and B2GP-PLYP is a double hybrid. Each species has the spin that is lowest in ωB97M-V, unless all three other functionals put another lower. PBE0, and r²SCAN more so, tend to spread a hole or an extra electron too widely, which makes such ions too stable. An anion counts only if it holds its electron, in ωB97M-V and at its own structure, since the energy of one that doesn't depends on the basis.", "shared_terms": "Every method's value includes the same spin–orbit shift, from two-component X2C with Boettger's screening, in a split-valence basis, with 30% exact and 70% non-collinear Slater exchange, whose spin part is scaled where a transition metal's spin would otherwise change. In tests that scaling itself lowered a state by up to 0.14 eV (2% of an ionisation energy), and which states had it isn't recorded. The shift can also miss much of a degenerate level's lowering, which matters most in small radicals of heavy metals. Adiabatic values and thresholds are for 0 K, with the same unscaled zero-point energies. Vertical ones have none. An affinity is positive where the anion lies below the neutral.", "neutrals_whose_search_was_refined_in_PBE0-D3(BJ)_in_dft": ["CuF(vtms)", "Cu(vtms)", "CuF", "SiMe3(vinyl)"]}, "checks_against_measurements": ["On 24 measured vertical ionisation energies of transition metals' compounds (d⁰ and d¹⁰ halides and oxides, metallocenes and two carbonyls), ωB97M-V is off by a mean of 0.22 eV (2.3%), which passes the limit of 5% that was set beforehand, as do its trends. It had no case like this one, so this counts as unchecked.", "On 23 measured adiabatic ionisation energies of transition metals' compounds (small oxides, carbonyls, Cp compounds and three monofluorides), ωB97M-V is off by a mean of 0.22 eV (2.9%), which passes the limit of 5% that was set beforehand, as do its trends. It had no case like this one, so this counts as unchecked.", "On 36 measured adiabatic electron affinities of transition metals' compounds (mostly oxides and carbonyls, with only two halides), ωB97M-V is off by a mean of 0.20 eV (9.8%), which passes the limit of 12% that was set beforehand, as do its trends. It had no case like this one, so this counts as unchecked.", "On 14 measured vertical detachment energies (two thirds of them of metal halides' closed-shell anions), ωB97M-V is off by a mean of 0.13 eV (2.7%), but that is too few to judge. It gave no value for 1 more. Its mean signed error is -2.0%, and its largest is 0.22 eV. Its differences between related molecules are 17% off, and 5 of the 5 that are clearly not zero have the right sign. The other methods' mean errors are PBE0-D3(BJ) 11.1% on 14, r²SCAN-D4 15.0% on 14, B2GP-PLYP-D3(BJ) 5.4% on 14, CCSD(T) 1.2% on 14.", "On 16 measured thresholds of dissociative ionisation (of halomethanes, three hydrides and three carbonyls), ωB97M-V is off by a mean of 0.25 eV (2.1%), which passes the limit of 3% that was set beforehand, as do its trends. It had no case like this one, so this counts as unchecked.", "Vertical affinities and the other thresholds have no check of their own."], "check_of_the_search": "120 of these molecules, of up to 25 atoms, were drawn at random and calculated again from other starts, with twice the search. Of 63 main-group ones, 59 kept their ionisation energies and adiabatic affinity within 0.05 eV (about 0.5% of an ionisation energy), and in 1 a value changed by over 0.2 eV or only one search found the ion. Of 57 with a transition metal, 54 kept their ionisation energies and adiabatic affinity within 0.05 eV (about 0.5% of an ionisation energy), and in none a value changed by over 0.2 eV or only one search found the ion.", "check_in_a_second_code": "Psi4 1.11 repeated ωB97M-V's single points for 56 small molecules drawn at random, from its own first guess and with no search for the electronic state. Of 99 adiabatic ionisation energies and affinities, 88 agree within 0.02 eV (about 0.2% of an ionisation energy, or 1% of an affinity), and 9 differ by over 0.1 eV. In 8 of those Psi4's total energies are the higher, as they would be if it stopped in a higher state. The median difference is 0.3 meV. ", "doubts": ["Some of these results are doubtful; see the notes after them."], "ionisation": {"vertical_ionisation_energy": {"eV": {"ωB97M-V": 9.21, "PBE0-D3(BJ)": 9.08, "r²SCAN-D4": 9.06, "B2GP-PLYP-D3(BJ)": 9.97}, "agreement": "They agree on its sign, and span 0.91 eV (10% of ωB97M-V's).", "of_which_eV": {"spin–orbit": -0.02}}, "adiabatic_ionisation_energy": {"the_ion_is": "rearranged", "eV": {"ωB97M-V": 8.69, "PBE0-D3(BJ)": 8.55, "r²SCAN-D4": 8.58, "B2GP-PLYP-D3(BJ)": 9.51}, "agreement": "They agree on its sign, and span 0.96 eV (11% of ωB97M-V's).", "of_which_eV": {"zero-point": -0.02, "spin–orbit": -0.01}}, "the_ion's_relaxation_from_the_neutral's_structure_in_ωB97M-V_eV": -0.52, "the_orbital_that_is_emptied_in_ωB97M-V": {"percent_on": {"Cu 3d": 67, "F 2p": 14, "Cu 4s": 11, "C 2p": 5}, "rms_radius_Å": 1.2, "without_that_electron_it_is_a": "doublet"}, "notes": ["CuF(vtms)⁺ has 1 new Cu–C contact at a bonding distance (2.12 Å).", "A spectrum is unlikely to show the adiabatic value, since that form is so unlike the neutral, and a barrier may lie between them."]}, "attachment": {"vertical_electron_affinity": {"eV": {"ωB97M-V": 0.04, "PBE0-D3(BJ)": 0.12, "r²SCAN-D4": 0.16, "B2GP-PLYP-D3(BJ)": -0.04}, "agreement": "They leave its sign open, as one is within 0.05 eV of zero, and span 0.20 eV.", "of_which_eV": {"spin–orbit": 0.0}}, "adiabatic_electron_affinity": {"eV": {"ωB97M-V": 0.55, "PBE0-D3(BJ)": 0.6, "r²SCAN-D4": 0.61, "B2GP-PLYP-D3(BJ)": 0.47}, "agreement": "They agree on its sign, and span 0.14 eV (25% of ωB97M-V's).", "of_which_eV": {"zero-point": 0.11, "spin–orbit": 0.0}}, "anion's_vertical_detachment_energy": {"eV": {"ωB97M-V": 1.04, "PBE0-D3(BJ)": 1.06, "r²SCAN-D4": 1.04, "B2GP-PLYP-D3(BJ)": 0.91}, "agreement": "They agree on its sign, and span 0.15 eV (14% of ωB97M-V's).", "of_which_eV": {"spin–orbit": 0.0}}, "the_ion's_relaxation_from_the_neutral's_structure_in_ωB97M-V_eV": -0.4, "the_extra_electron's_orbital_in_the_relaxed_anion_in_ωB97M-V": {"percent_on": {"C 2p": 70, "Cu 3d": 10, "Cu 4s": 6, "beyond the free atoms' filled and partly filled shells": 6}, "rms_radius_Å": 2.0, "without_that_electron_it_is_a": "singlet"}}, "breaking": {"a_threshold_is": "The least energy that an electron has to bring, for two parts at rest in their lowest forms. An ion can appear later than that, since no barrier or rate of breaking is calculated, and attachment happens only at the molecule's resonances, which aren't calculated either. A negative threshold means that the step gives out energy. To break a bond into neutrals or an ion pair, an electron usually has to excite the molecule first, which can take several eV more than the energy given. Only the breaks that are listed were calculated, and another, such as one within a ligand or the loss of H2 or HX, may need less.", "breaks": [{"parts": [{"species": "Cu(vtms)", "name": "(vinyltrimethylsilane)copper", "spins": {"Cu(vtms)": "doublet", "Cu(vtms)⁺": "singlet", "Cu(vtms)⁻": "singlet"}, "in_ωB97M-V_eV": {"adiabatic ionisation energy, to Cu(vtms)⁺ (rearranged)": 5.32, "adiabatic electron affinity, to Cu(vtms)⁻ (as loosely held pieces)": 0.97}, "notes": ["Cu(vtms)⁺ has 1 new Cu–C contact at a bonding distance (2.27 Å).", "Cu(vtms)⁻ has 2 stretched or broken Cu–C bonds (4.19, 5.39 Å). Without the long bonds, its pieces are Cu (Hirshfeld charge -0.80) and C5H12Si (Hirshfeld charge -0.20).", "In the search's def2-SVP, the lowest form with the neutral's bonds is a triplet 0.3 eV higher, which may not be a minimum."]}, {"species": "F", "name": "fluorine atom", "spins": {"F": "doublet", "F⁺": "triplet", "F⁻": "singlet"}, "in_ωB97M-V_eV": {"adiabatic ionisation energy": 17.43, "adiabatic electron affinity": 3.34}}], "thresholds": [{"bond dissociation energy at 0 K": "CuF(vtms) → Cu(vtms) + F", "eV": {"ωB97M-V": 5.74, "PBE0-D3(BJ)": 5.6, "r²SCAN-D4": 5.93, "B2GP-PLYP-D3(BJ)": 5.86}, "agreement": "They agree on its sign, and span 0.33 eV (6% of ωB97M-V's).", "of_which_eV": {"zero-point": -0.09, "spin–orbit": 0.0}}, {"dissociative ionisation": "e⁻ + CuF(vtms) → Cu(vtms)⁺ (rearranged) + F + 2 e⁻", "eV": {"ωB97M-V": 11.06, "PBE0-D3(BJ)": 11.0, "r²SCAN-D4": 11.44, "B2GP-PLYP-D3(BJ)": 11.25}, "agreement": "They agree on its sign, and span 0.44 eV (4% of ωB97M-V's).", "of_which_eV": {"zero-point": -0.07, "spin–orbit": 0.0}, "dissociation_energy_of_CuF(vtms)⁺_into_these_in_ωB97M-V_eV": 2.38}, {"dissociative ionisation": "e⁻ + CuF(vtms) → Cu(vtms) + F⁺ + 2 e⁻", "eV": {"ωB97M-V": 23.17, "PBE0-D3(BJ)": 23.03, "r²SCAN-D4": 23.45, "B2GP-PLYP-D3(BJ)": 23.23}, "agreement": "They agree on its sign, and span 0.42 eV (2% of ωB97M-V's).", "of_which_eV": {"zero-point": -0.09, "spin–orbit": 0.0}, "dissociation_energy_of_CuF(vtms)⁺_into_these_in_ωB97M-V_eV": 14.48}, {"dissociative attachment": "e⁻ + CuF(vtms) → Cu(vtms)⁻ (as loosely held pieces) + F", "eV": {"ωB97M-V": 4.77, "PBE0-D3(BJ)": 4.63, "r²SCAN-D4": 5.09, "B2GP-PLYP-D3(BJ)": 4.93}, "agreement": "They agree on its sign, and span 0.46 eV (10% of ωB97M-V's).", "of_which_eV": {"zero-point": -0.11, "spin–orbit": 0.0}, "dissociation_energy_of_CuF(vtms)⁻_into_these_in_ωB97M-V_eV": 5.32}, {"dissociative attachment": "e⁻ + CuF(vtms) → Cu(vtms) + F⁻", "eV": {"ωB97M-V": 2.4, "PBE0-D3(BJ)": 2.38, "r²SCAN-D4": 2.64, "B2GP-PLYP-D3(BJ)": 2.51}, "agreement": "They agree on its sign, and span 0.26 eV (11% of ωB97M-V's).", "of_which_eV": {"zero-point": -0.09, "spin–orbit": 0.0}, "dissociation_energy_of_CuF(vtms)⁻_into_these_in_ωB97M-V_eV": 2.96}, {"ion pair": "e⁻ + CuF(vtms) → Cu(vtms)⁺ (rearranged) + F⁻ + e⁻", "eV": {"ωB97M-V": 7.73, "PBE0-D3(BJ)": 7.79, "r²SCAN-D4": 8.15, "B2GP-PLYP-D3(BJ)": 7.9}, "agreement": "They agree on its sign, and span 0.42 eV (5% of ωB97M-V's).", "of_which_eV": {"zero-point": -0.07, "spin–orbit": 0.0}}]}, {"parts": [{"species": "CuF", "name": "copper monofluoride", "spins": {"CuF": "singlet", "CuF⁺": "doublet", "CuF⁻": "doublet"}, "in_ωB97M-V_eV": {"adiabatic ionisation energy": 10.36, "adiabatic electron affinity": 1.19}}, {"species": "SiMe3(vinyl)", "name": "vinyltrimethylsilane", "spins": {"SiMe3(vinyl)": "singlet", "SiMe3(vinyl)⁺": "doublet"}, "in_ωB97M-V_eV": {"adiabatic ionisation energy": 9.09}, "notes": ["No form of SiMe3(vinyl)⁻ was found that holds its electron and lies less than 1 eV above SiMe3(vinyl), in ωB97X-D3(BJ) and without zero-point energy."]}], "thresholds": [{"bond dissociation energy at 0 K": "CuF(vtms) → CuF + SiMe3(vinyl)", "eV": {"ωB97M-V": 1.9, "PBE0-D3(BJ)": 2.06, "r²SCAN-D4": 2.43, "B2GP-PLYP-D3(BJ)": 2.14}, "agreement": "They agree on its sign, and span 0.53 eV (28% of ωB97M-V's).", "of_which_eV": {"zero-point": -0.07, "spin–orbit": 0.0}}, {"dissociative ionisation": "e⁻ + CuF(vtms) → CuF⁺ + SiMe3(vinyl) + 2 e⁻", "eV": {"ωB97M-V": 12.26, "PBE0-D3(BJ)": 12.33, "r²SCAN-D4": 12.71, "B2GP-PLYP-D3(BJ)": 13.1}, "agreement": "They agree on its sign, and span 0.84 eV (7% of ωB97M-V's).", "of_which_eV": {"zero-point": -0.06, "spin–orbit": -0.02}, "dissociation_energy_of_CuF(vtms)⁺_into_these_in_ωB97M-V_eV": 3.57}, {"dissociative ionisation": "e⁻ + CuF(vtms) → CuF + SiMe3(vinyl)⁺ + 2 e⁻", "eV": {"ωB97M-V": 10.99, "PBE0-D3(BJ)": 10.96, "r²SCAN-D4": 11.21, "B2GP-PLYP-D3(BJ)": 11.29}, "agreement": "They agree on its sign, and span 0.33 eV (3% of ωB97M-V's).", "of_which_eV": {"zero-point": -0.14, "spin–orbit": 0.0}, "dissociation_energy_of_CuF(vtms)⁺_into_these_in_ωB97M-V_eV": 2.3}, {"dissociative attachment": "e⁻ + CuF(vtms) → CuF⁻ + SiMe3(vinyl)", "eV": {"ωB97M-V": 0.7, "PBE0-D3(BJ)": 0.73, "r²SCAN-D4": 0.92, "B2GP-PLYP-D3(BJ)": 0.89}, "agreement": "They agree on its sign, and span 0.22 eV (31% of ωB97M-V's).", "of_which_eV": {"zero-point": -0.07, "spin–orbit": 0.0}, "dissociation_energy_of_CuF(vtms)⁻_into_these_in_ωB97M-V_eV": 1.26}, {"ion pair": "e⁻ + CuF(vtms) → CuF⁻ + SiMe3(vinyl)⁺ + e⁻", "eV": {"ωB97M-V": 9.79, "PBE0-D3(BJ)": 9.63, "r²SCAN-D4": 9.69, "B2GP-PLYP-D3(BJ)": 10.04}, "agreement": "They agree on its sign, and span 0.41 eV (4% of ωB97M-V's).", "of_which_eV": {"zero-point": -0.15, "spin–orbit": 0.0}}]}], "notes": ["In ωB97M-V the lowest dissociative ionisation here is e⁻ + CuF(vtms) → CuF + SiMe3(vinyl)⁺ + 2 e⁻, at 10.99 eV. Another is lower in B2GP-PLYP-D3(BJ).", "In ωB97M-V the lowest dissociative attachment here is e⁻ + CuF(vtms) → CuF⁻ + SiMe3(vinyl), at 0.70 eV. It's the lowest in the other methods too."]}, "structures": [{"species": "CuF(vtms)", "spin": "singlet", "in_ωB97X-D3(BJ)": {"parts": [{"part": "Cu", "count": 1, "Hirshfeld_charge_e": 0.41}, {"part": "F", "count": 1, "distances_Å": {"Cu–F": 1.777}, "Hirshfeld_charge_e": -0.48}, {"part": "vtms", "count": 1, "distances_Å": {"Cu–C": [2.021, 2.044]}, "Hirshfeld_charge_e": 0.07}], "angles_degrees": {"F–Cu–vtms": [176]}, "zero_point_energy_eV": 4.3, "atoms_Å": "Cu 0.000 0.000 0.000; F 0.023 0.411 1.729; C 0.340 -0.896 -1.806; C -0.348 0.285 -1.970; Si 0.453 1.985 -2.177; C 2.277 1.828 -1.805; C -0.373 3.149 -0.975; C 0.175 2.539 -3.941; H -0.164 -1.870 -1.833; H 1.436 -0.925 -1.834; H -1.438 0.211 -2.100; H 2.779 1.121 -2.485; H 2.766 2.807 -1.925; H 2.450 1.498 -0.768; H 0.027 4.169 -1.089; H -0.209 2.831 0.068; H -1.461 3.193 -1.148; H -0.900 2.596 -4.175; H 0.607 3.540 -4.103; H 0.644 1.846 -4.657"}}, {"species": "CuF(vtms)⁺", "spin": "doublet", "⟨S²⟩_in_ωB97M-V": 0.76, "starts_relaxed": {"by the learned potential": 26, "by DFT": 3}, "in_ωB97X-D3(BJ)": {"parts": [{"part": "Cu", "count": 1, "Hirshfeld_charge_e": 0.73, "Hirshfeld_spin": 0.6}, {"part": "F", "count": 1, "distances_Å": {"Cu–F": 1.734}, "Hirshfeld_charge_e": -0.35, "Hirshfeld_spin": 0.19}, {"part": "vtms", "count": 1, "distances_Å": {"Cu–C": [2.127, 2.41]}, "Hirshfeld_charge_e": 0.62, "Hirshfeld_spin": 0.21}], "angles_degrees": {"F–Cu–vtms": [100]}, "zero_point_energy_eV": 4.284, "atoms_Å": "Cu 0.000 0.000 0.000; F 0.246 -1.681 0.346; C -2.340 -0.480 -0.315; C -1.991 0.631 0.402; Si -1.310 2.218 -0.373; C 0.653 1.967 -0.447; C -1.573 3.651 0.754; C -1.862 2.389 -2.127; H -2.696 -1.397 0.169; H -2.300 -0.497 -1.413; H -2.115 0.572 1.493; H 1.187 1.339 -1.194; H 0.785 2.966 -0.899; H 1.221 2.013 0.499; H -1.106 4.563 0.349; H -1.157 3.465 1.756; H -2.652 3.846 0.865; H -2.957 2.502 -2.174; H -1.415 3.287 -2.582; H -1.581 1.526 -2.750"}}, {"species": "CuF(vtms)⁻", "spin": "doublet", "⟨S²⟩_in_ωB97M-V": 0.75, "starts_relaxed": {"by the learned potential": 22, "by DFT": 3}, "in_ωB97X-D3(BJ)": {"parts": [{"part": "Cu", "count": 1, "Hirshfeld_charge_e": 0.25, "Hirshfeld_spin": 0.25}, {"part": "F", "count": 1, "distances_Å": {"Cu–F": 1.846}, "Hirshfeld_charge_e": -0.54, "Hirshfeld_spin": 0.01}, {"part": "vtms", "count": 1, "distances_Å": {"Cu–C": [1.974, 2.146]}, "Hirshfeld_charge_e": -0.71, "Hirshfeld_spin": 0.73}], "angles_degrees": {"F–Cu–vtms": [162]}, "zero_point_energy_eV": 4.186, "atoms_Å": "Cu 0.000 0.000 0.000; F 0.313 0.517 1.744; C -0.212 -0.627 -1.860; C -0.890 0.672 -1.834; Si -0.089 2.276 -2.133; C 1.727 2.257 -1.627; C -0.967 3.643 -1.174; C -0.098 2.826 -3.954; H -0.826 -1.528 -2.006; H 0.755 -0.695 -2.385; H -1.982 0.664 -1.701; H 2.273 1.459 -2.159; H 2.215 3.219 -1.862; H 1.825 2.064 -0.546; H -0.541 4.637 -1.394; H -0.880 3.454 -0.092; H -2.040 3.668 -1.429; H -1.132 2.931 -4.325; H 0.418 3.793 -4.097; H 0.406 2.072 -4.583"}}], "notes_on_the_results": {"doubts": ["The double hybrid lies 0.83 eV outside the other functionals' range for the adiabatic ionisation energy (and over 0.6 eV for the vertical ionisation energy). Either side may be wrong, as where one determinant describes a species badly."]}, "run_times": ["ωB97X-D3(BJ) relaxations of a neutral species, with its vibrations, and its single points in four functionals and with spin–orbit coupling, and its ions at that structure, its Hartree–Fock orbitals and its dipole in small fields, in PySCF, 3 runs (18 to 20 atoms): 507 to 1,921 s each on 8 vCPUs (AMD EPYC).", "search over the ions' shapes, conformers and spins, with the learned potential OrbMol-v2, 3 runs (18 to 20 atoms): 120 to 129 s each on 4 vCPUs (AMD EPYC).", "ωB97X-D3(BJ) relaxations of a cation, with its vibrations, and its single points in four functionals and with spin–orbit coupling, in PySCF, 3 runs (18 to 20 atoms): 427 to 2,494 s each on 8 vCPUs (AMD EPYC, Intel Xeon).", "ωB97X-D3(BJ) relaxations of an anion, with its vibrations, and its single points in four functionals and with spin–orbit coupling, in PySCF, 2 runs (19 to 20 atoms): 1,517 to 2,265 s each on 8 vCPUs (AMD EPYC).", "ωB97X-D3(BJ) relaxations of a neutral species, with its vibrations, and its single points in four functionals and with spin–orbit coupling, and its ions at that structure, its Hartree–Fock orbitals and its dipole in small fields, in PySCF, 2 runs (1 to 2 atoms): 14 to 63 s each on 4 vCPUs (AMD EPYC, Intel Xeon).", "ωB97X-D3(BJ) relaxations of a cation, with its vibrations, and its single points in four functionals and with spin–orbit coupling, in PySCF, 2 runs (1 to 2 atoms): 10 to 90 s each on 4 vCPUs (AMD EPYC).", "ωB97X-D3(BJ) relaxations of an anion, with its vibrations, and its single points in four functionals and with spin–orbit coupling, in PySCF, 2 runs (1 to 2 atoms): 13 to 85 s each on 4 vCPUs (AMD EPYC).", "ωB97X-D3(BJ) relaxations of an anion, in PySCF (18 atoms): 244 s on 8 vCPUs (AMD EPYC)."]}